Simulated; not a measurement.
{"formula": "Y3Ni4Ge4", "space_group": "Immm", "property": "electric field gradients and quadrupole couplings", "method": {"name": "r²SCAN", "program": "our DFT code", "known_error": "In our tests on 74 crystals, 83 quadrupole couplings of various elements lay typically 10% from the measured ones, and within 25% four times in five, though small ones can be far off."}, "notes": ["The gradients are for atoms at rest. Vzz is the tensor's principal value of largest size. A coupling is the size of eQVzz/h, for the isotope's tabulated quadrupole moment Q (Stone, IAEA, INDC(NDS)-0833, 2021). A site's number counts its element's sites in the structure's order.", "The gradient at Ni is less sure than the known error says. In our repeats of gradients over 0.3 × 10²¹ V/m² that passed our other checks, our DFT code's and VASP's sizes differed by over a quarter at 17 of 48 sites of Ni and 12 of 44 of Ir, against 4% of all others."], "caution": "Some of these results are doubtful; see the notes after them.", "structure": {"cell": {"a": 4.069, "b": 6.687, "c": 13.469}, "sites": [["Y", "2a", 0, 0, 0], ["Y", "4j", 0.5, 0, 0.3705], ["Ni", "8l", 0, 0.3051, 0.3215], ["Ge", "4h", 0, 0.1932, 0.5], ["Ge", "4i", 0, 0, 0.2176]], "relaxed_in": "r²SCAN", "starting_structure": "a calculated one from the Alexandria database"}, "values": {"sites": {"Y1": {"Vzz_1e21_V_per_m2": -2.93, "asymmetry": 0.29}, "Y2": {"Vzz_1e21_V_per_m2": 3.17, "asymmetry": 0.52}, "Ni": {"Vzz_1e21_V_per_m2": -3.31, "asymmetry": 0.41, "isotope": "61Ni", "quadrupole_coupling_size_MHz": 13.0, "highest_NQR_line_MHz": 6.67}, "Ge1": {"Vzz_1e21_V_per_m2": 9.89, "asymmetry": 0.57, "Vzz_axis": "along b (towards a neighbouring Ge)", "isotope": "73Ge", "quadrupole_coupling_size_MHz": 46.9, "highest_NQR_line_MHz": 7.6}, "Ge2": {"Vzz_1e21_V_per_m2": -4.53, "asymmetry": 0.46, "Vzz_axis": "along a", "isotope": "73Ge", "quadrupole_coupling_size_MHz": 21.5, "highest_NQR_line_MHz": 3.52}}}, "ground_state": {"method": "r²SCAN", "program": "our DFT code", "energy_above_hull_meV_per_atom": 26, "magnetic_order": "none"}, "notes_on_the_results": {"notes": ["By Löwdin's projections, Ge1's p orbital along the axis of Vzz holds 0.92 electrons, and the two across it 1.15 each on average; Ge2's p orbital along the axis of Vzz holds 1.15 electrons, and the two across it 1.08 each on average. These counts move charge from anions to cations, so they compare only between sites with like neighbours, and to about 0.03 electron. In our tests such counts followed large changes of a gradient, but not always those of about 10%.", "At Y1, Y2 and Ni, a coarser mesh of k-points may change the gradient by up to a quarter, or by 0.04 × 10²¹ V/m² where it is small.", "The remaining notes are on the crystal's structure and ground state.", "Another structure of this formula, one built by analogy with a form of Pr₃Ni₄Ge₄, in space group Immm too but with its atoms arranged differently, lies 19 meV per atom below the crystal."]}, "run_times": {"this_property": ["Our DFT code, r²SCAN single point with electric field gradients (11 atoms, 1,024 k-points): 17 s on 16 vCPUs (AMD EPYC).", "Our DFT code, r²SCAN single point with electric field gradients (11 atoms, 480 k-points): 36 s on 4 vCPUs (AMD EPYC).", "Our DFT code, r²SCAN single point (11 atoms, 480 k-points): 48 s on 4 vCPUs (AMD EPYC).", "Together these used 10 vCPU-minutes."]}}